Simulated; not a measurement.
{"formula": "Ca6Cu3N5", "space_group": "P4_2mc", "property": "electric field gradients and quadrupole couplings", "method": {"name": "r²SCAN", "program": "dft", "known_error": "In our tests on 74 crystals, 83 quadrupole couplings of various elements lay typically 10% from the measured ones, and within 25% four times in five, though small ones can be far off."}, "notes": ["The gradients are for atoms at rest. Vzz is the tensor's principal value of largest size. A coupling is the size of eQVzz/h, for the isotope's tabulated quadrupole moment Q (Stone, IAEA, INDC(NDS)-0833, 2021). A site's number counts its element's sites in the structure's order.", "The remaining notes are on the crystal's structure and ground state.", "The gap in r²SCAN is typically 20 to 30% too narrow, by our tests."], "caution": "Some of these results are doubtful; see the notes after them.", "structure": {"cell": {"a": 8.186, "c": 6.893}, "sites": [["Ca", "2a", 0, 0, 0], ["Ca", "2c", 0, 0.5, 0.0285], ["Ca", "8f", 0.2663, 0.3007, 0.7223], ["Cu", "2b", 0.5, 0.5, 0.4834], ["Cu", "4d", 0.3555, 0, 0.9435], ["N", "2c", 0, 0.5, 0.6535], ["N", "4d", 0.215, 0, 0.7359], ["N", "4e", 0.2795, 0.5, 0.9958]], "relaxed_in": "r²SCAN", "starting_structure": "a guess, made by putting other elements into another crystal's structure, and relaxing or resizing it with learned potentials"}, "values": {"sites": {"Ca1": {"Vzz_1e21_V_per_m2": -3.36, "asymmetry": 0.17, "isotope": "43Ca", "quadrupole_coupling_size_MHz": 3.31, "highest_NQR_line_MHz": 0.708}, "Ca2": {"Vzz_1e21_V_per_m2": -8.06, "asymmetry": 0.26, "isotope": "43Ca", "quadrupole_coupling_size_MHz": 7.95, "highest_NQR_line_MHz": 1.69}, "Ca3": {"Vzz_1e21_V_per_m2": -3.62, "asymmetry": 0.82, "isotope": "43Ca", "quadrupole_coupling_size_MHz": 3.57, "highest_NQR_line_MHz": 0.71}, "Cu1": {"Vzz_1e21_V_per_m2": -16.4, "asymmetry": 0.21, "Vzz_axis": "at right angles to c (towards a neighbouring N)", "isotope": "63Cu", "quadrupole_coupling_size_MHz": 87.2, "highest_NQR_line_MHz": 43.9}, "Cu2": {"Vzz_1e21_V_per_m2": -13.6, "asymmetry": 0.16, "Vzz_axis": "towards a neighbouring N", "isotope": "63Cu", "quadrupole_coupling_size_MHz": 72.3, "highest_NQR_line_MHz": 36.3}, "N1": {"Vzz_1e21_V_per_m2": 1.11, "asymmetry": 0.81, "isotope": "14N", "quadrupole_coupling_size_MHz": 0.547, "highest_NQR_line_MHz": 0.522}, "N2": {"Vzz_1e21_V_per_m2": 1.89, "asymmetry": 0.07, "isotope": "14N", "quadrupole_coupling_size_MHz": 0.933, "highest_NQR_line_MHz": 0.717}, "N3": {"Vzz_1e21_V_per_m2": -0.8, "asymmetry": 0.3, "isotope": "14N", "quadrupole_coupling_size_MHz": 0.395, "highest_NQR_line_MHz": 0.326}}}, "ground_state": {"method": "r²SCAN", "program": "dft", "energy_above_hull_meV_per_atom": 12, "magnetic_order": "none"}, "notes_on_the_results": {"notes": ["By Löwdin's projections, Cu1's d orbitals hold 9.56 electrons, and dxy + dx²−y² − (dxz + dyz)/2 − dz² is +0.29, with z along the axis of Vzz; Cu2's d orbitals hold 9.58 electrons, and dxy + dx²−y² − (dxz + dyz)/2 − dz² is +0.27, with z along the axis of Vzz. These counts move charge from anions to cations, so they compare only between sites with like neighbours, and to about 0.03 electron. A positive imbalance makes Vzz more positive, but uneven p orbitals, which aren't counted, often outweigh it.", "Where the asymmetry is near 1, Vzz's sign and axis say little."]}, "run_times": {"this_property": ["r²SCAN single point with electric field gradients (28 atoms, 96 k-points): 63 s on 4 vCPUs (AMD EPYC).", "r²SCAN single point (28 atoms, 96 k-points): 65 s on 4 vCPUs (AMD EPYC).", "Together these used 8.5 vCPU-minutes."]}}